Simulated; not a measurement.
{"subject": "Diffusion of one Rh adatom at a B step (with a triangular microfacet) of Zn(0001)", "series": ["Adatoms at a B step (with a triangular microfacet) of Zn(0001), in which the adatom changes", "Rh adatoms at a B step (with a triangular microfacet) of metals' close-packed faces, in which the substrate's metal changes"], "substrate": "The cell has Zn₁₀₈ and one adatom, in 7.78 × 18.63 Å at 90°, and is 25.9 Å high. It was cut from the hcp crystal (a = 2.594 Å in r²SCAN+rVV10, and r²SCAN+rVV10's c/a of 1.881), with close-packed rows along x, and its lowest 54 atoms are held. The slab is the vicinal (1 0 -1 8) face, whose straight steps have no kinks and lie only four or five rows apart. The clean slab was relaxed in each semilocal method, also from one random shake, which found nothing lower by over 0.02 eV. No other reconstruction was tried, whatever the real face does.", "method": {"r²SCAN+rVV10": "Plane-wave PAW in the DFT code, with a cutoff of 450 eV (the middle of a smooth one), 4 × 2 k-points shifted off Γ, Gaussian smearing of 0.15 eV extrapolated to zero, and a dipole correction. Sites and saddles were run without spin, unless a test of each found a lower magnetic state. Each site and saddle is converged to 0.03 eV/Å on DFT's own forces, and each saddle's DFT curvature along its path is negative or nearly zero, unless a doubt says otherwise. Forces had an SCF tolerance of 1e-6 eV an atom, which is looser than the default. Each energy had the default, and the program's search for lower electronic states.", "PBEsol": "Converged in the same way at its own lattice constant (+0.1%), with a cutoff of 420 eV. Its points began at r²SCAN+rVV10's, and it had no search of its own for other sites or paths.", "RPBE": "Converged in the same way at its own lattice constant (+3.2%), with a cutoff of 420 eV. Its points began at r²SCAN+rVV10's, and it had no search of its own for other sites or paths.", "search": "The learned potential PET-MAD-S v1.6.0 and then PET-OMAD-S v1.0.0, corrected to this case's 17 r²SCAN+rVV10 points, proposed the structures. From 18 unlike places it found 1 site and traced 4 paths between sites. Exchange with the surface's atoms isn't covered. Every energy here is DFT's, but which sites a saddle joins, and the stability of each point in other directions, rest on that corrected potential.", "left_out": "The energies have no zero-point or thermal part, and no spin–orbit coupling. The cell is neutral, and the surface has no defects but those named."}, "known_errors": ["Against 5 measured barriers along steps, r²SCAN+rVV10's median error is 35% (0.27 eV), and against 10 measured Ehrlich–Schwoebel barriers it is 0.15 eV (120% of their mean size), with 0.68 eV the worst. PBEsol's are 39% and 136%, and RPBE's 30% and 98%. Always guessing the median measured value would err by 18% and 0.05 eV (44%), so both miss our marks. It was noticed afterwards that one measured descent probably counts from a trap at the step's brink. Counted so, r²SCAN+rVV10's median error falls to 0.10 eV (85%), which still misses. Real steps have kinks, at which descent can be easier. On flat faces, mostly of metals, r²SCAN+rVV10's barriers have a median error of 26% against 87 measurements, which misses our mark of 20%.", "Against 26 measured adsorption energies of metal atoms, nearly all on metals, r²SCAN+rVV10's median error is 26% (0.53 eV; always guessing the measured median gives 15%), and it binds too strongly in 21. That misses our mark of 10%.", "A harder search from other starts, begun on another potential, was made for 7 random cases of this sort (1 slower one had not ended, and may do worse). It changed none of 27 barriers by over 0.03 eV, and 1 more had a value in only one of the searches. Rearranged structures are only met by chance, and it met one over 0.1 eV below the usual search's lowest in none of those cases.", "In 4 random cases at steps, one more layer with a finer k-mesh and more vacuum changed barriers by a mean of 0.02 eV (4% of their mean size) and at most 0.05 eV, and adsorption energies by a mean of 0.01 eV (1% or less of their mean size) and at most 0.01 eV. It changed one case's Ehrlich–Schwoebel barriers by more, from +0.09 to -0.06 eV by a hop, and from -0.07 to -0.16 by exchange. Wider terraces weren't tried. "], "meanings": "An adsorption energy is from the clean slab and the free atom, and is negative where the atom binds. The terrace's hop runs along the step, between the first and second rows behind the edge's own. A barrier for descending counts from the lowest site at the brink, or from the terrace's if the brink has none. An Ehrlich–Schwoebel barrier is the descent's saddle less that of the terrace's hop. In an exchange the adatom takes the place of an atom of the edge, and pushes it out to the step's foot. Exchange on the terrace and along the foot isn't covered, though on some (100) faces it is the terrace's easier move.", "doubts": ["Some of these results are doubtful; see the notes after them."], "energies_eV": {"adsorption energy in the rearranged structure": {"r²SCAN+rVV10": -6.046}}, "not_found": ["The barrier for hopping on the terrace isn't given in r²SCAN+rVV10, PBEsol and RPBE, as r²SCAN+rVV10's lowest route has its top at the brink, between the edge's row and the first one behind it. That route's top lies 1.09, 0.94 and 1.06 eV above the site.", "r²SCAN+rVV10 has no barrier for hopping along the step's foot, as its search found no stable site or no path for that.", "Nor is any Ehrlich–Schwoebel barrier given in r²SCAN+rVV10, PBEsol and RPBE, as those count from the terrace's saddle.", "r²SCAN+rVV10 has no barrier for descending by a hop, as its search found no stable site or no path for that."], "sites_and_saddles_in_r²SCAN+rVV10": {"terrace site": {"nearest_neighbours_A": "1 Zn at 2.31, 1 Zn at 2.55, 1 Zn at 2.56, 1 Zn at 2.57, 2 Zn at 2.60, 1 Zn at 2.62", "distance_beyond_the_edge's_row_A": -2.55, "height_over_the_edge's_row_A": 1.61, "most_displaced_atom_of_the_slab": "Zn, by 1.25 Å, with its neighbours 1 Zn at 2.51, 1 Zn at 2.54, 1 Zn at 2.56, 1 Zn at 2.59, 1 Rh at 2.60, 1 Zn at 2.61 Å", "adatom's_Bader_charge_e": -0.64, "adatom's_Hirshfeld_moment_muB": 0.0, "change_in_the_work_function_eV": -0.08, "atoms_around_the_adatom_A": "Rh 0.00 0.00 0.00; Zn -0.41 0.73 -2.15; Zn 1.26 2.21 -0.28; Zn 1.27 -1.74 -1.38; Zn -1.28 -1.80 -1.31; Zn -2.59 0.07 -0.26; Zn 2.58 0.07 -0.29; Zn -1.30 2.27 -0.15"}, "saddle on the terrace, whose barrier isn't given": {"energy_over_the_terrace_site_eV": 1.087, "nearest_neighbours_A": "2 Zn at 2.36, 1 Zn at 2.50, 1 Zn at 2.56", "distance_beyond_the_edge's_row_A": -2.06, "height_over_the_edge's_row_A": 1.7, "most_displaced_atom_of_the_slab": "Zn, by 0.45 Å", "adatom's_Bader_charge_e": -0.46, "adatom's_Hirshfeld_moment_muB": 0.0, "change_in_the_work_function_eV": -0.11, "adatom's_rough_share_of_the_motion_along_the_path": 0.49, "atoms_around_the_adatom_A": "Rh 0.00 0.00 0.00; Zn -1.44 0.28 -1.85; Zn 1.44 0.28 -1.85; Zn 0.00 2.34 -0.89; Zn 0.00 -1.95 -1.66; Zn -2.63 2.42 -0.98; Zn 2.63 2.42 -0.98; Zn 2.61 -1.95 -2.09; Zn -2.61 -1.95 -2.09; Zn 0.00 1.66 -3.74"}, "rearranged structure": {"energy_over_the_terrace_site_eV": -1.417, "nearest_neighbours_A": "1 Zn at 2.51, 4 Zn at 2.57, 2 Zn at 2.59, 2 Zn at 2.61", "distance_beyond_the_edge's_row_A": -0.06, "height_over_the_edge's_row_A": -0.35, "most_displaced_atom_of_the_slab": "Zn, by 2.76 Å, with its neighbours 1 Zn at 2.53, 1 Zn at 2.55, 1 Zn at 2.58, 1 Rh at 2.59, 1 Zn at 2.63, 1 Zn at 2.67, 1 Zn at 2.77 Å", "adatom's_Bader_charge_e": -0.73, "adatom's_Hirshfeld_moment_muB": 0.0, "change_in_the_work_function_eV": 0.12, "atoms_around_the_adatom_A": "Rh 0.00 0.00 0.00; Zn 0.00 -0.94 -2.32; Zn 1.34 1.34 -1.73; Zn -1.34 1.34 -1.74; Zn 1.28 -2.23 -0.05; Zn -1.28 -2.23 -0.05; Zn -1.26 2.06 0.93; Zn 1.27 2.06 0.94; Zn -2.56 -0.09 0.52; Zn 2.56 -0.10 0.52; Zn -2.59 -0.88 -2.19; Zn 2.59 -0.88 -2.19; Zn 0.00 3.52 -1.34"}}, "clean_surface": {"work_function_eV": {"r²SCAN+rVV10": 4.28, "PBEsol": 4.26, "RPBE": 3.95}}, "free_atom": {"moment_muB": {"r²SCAN+rVV10": 3.0, "PBEsol": 3.0, "RPBE": 3.0}}, "notes_on_the_results": {"doubts": ["At the terrace site an atom far from the adatom has moved by 0.4 Å, so its energy probably depends on the cell's size.", "At the rearranged structure an atom far from the adatom has moved by 2.4 Å, so its energy probably depends on the cell's size."]}, "run_times": ["r²SCAN+rVV10 relaxation of a bulk metal in the DFT code (2 atoms): 10 s on 8 vCPUs (AMD EPYC).", "r²SCAN+rVV10 relaxation of a clean slab (108 atoms): 412 s on 16 vCPUs (AMD EPYC).", "search for sites and paths on the learned potential PET-MAD-S v1.6.0 (109 atoms): 298 s on 8 vCPUs (Intel Xeon).", "r²SCAN+rVV10 single points that steer the search in the DFT code, 4 runs (109 atoms): 20 to 23 s each on one H100.", "search for sites and paths on the learned potential PET-OMAD-S v1.0.0, corrected to the DFT points so far, 3 runs (109 atoms): 142 to 521 s each on 8 vCPUs (AMD EPYC, Intel Xeon).", "r²SCAN+rVV10 points that settle a minimum, and its search for lower states, in the DFT code, 2 runs (109 atoms): 38 to 45 s each on one H100.", "r²SCAN+rVV10 points that settle a saddle, and its search for lower states, in the DFT code (109 atoms): 44 s on one H100.", "r²SCAN+rVV10 single point of a clean slab, with the search for lower states, in the DFT code (108 atoms): 334 s on 16 vCPUs (AMD EPYC).", "r²SCAN+rVV10 states of a free atom in the DFT code (1 atoms): 35 s on 8 vCPUs (AMD EPYC).", "PBEsol relaxation of a bulk metal in the DFT code (2 atoms): 8 s on 8 vCPUs (AMD EPYC).", "PBEsol relaxation of a clean slab, 2 runs (108 atoms): 30 to 215 s each on 16 vCPUs (AMD EPYC).", "PBEsol single point of a clean slab, with the search for lower states, in the DFT code (108 atoms): 244 s on 16 vCPUs (AMD EPYC).", "PBEsol states of a free atom in the DFT code (1 atoms): 15 s on 8 vCPUs (AMD EPYC).", "PBEsol points that settle a minimum, and its search for lower states, in the DFT code (109 atoms): 32 s on one H100.", "PBEsol points that settle a saddle, and its search for lower states, in the DFT code (109 atoms): 29 s on one H100.", "RPBE relaxation of a bulk metal in the DFT code (2 atoms): 8 s on 8 vCPUs (AMD EPYC).", "RPBE relaxation of a clean slab, 2 runs (108 atoms): 67 to 287 s each on 16 vCPUs (AMD EPYC).", "RPBE single point of a clean slab, with the search for lower states, in the DFT code (108 atoms): 259 s on 16 vCPUs (AMD EPYC).", "RPBE states of a free atom in the DFT code (1 atoms): 13 s on 8 vCPUs (AMD EPYC).", "RPBE points that settle a minimum, and its search for lower states, in the DFT code (109 atoms): 35 s on one H100.", "RPBE points that settle a saddle, and its search for lower states, in the DFT code (109 atoms): 52 s on one H100."]}